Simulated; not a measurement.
{"formula": "CsBi2", "space_group": "Fd-3m", "property": "sound speeds, the Debye temperature, and rough estimates of the thermal conductivity", "method": {"name": "Christoffel's equation for sound, starting from the crystal as relaxed in rVV10", "program": "VASP 6.6.1", "run_in": "rVV10", "by_quantity": ["Debye temperature, longitudinal speed of sound, transverse speed of sound: rVV10, from the elastic constants"], "in_general": "The elastic constants, from strained cells in the ground state's own method, give the speeds and the Debye temperature. Cahill's model gives the conductivity of a glass, and Slack's formula a rough one for the crystal, with no scattering calculated and the anharmonicity guessed from Poisson's ratio. In our test on 51 measured crystals, with r²SCAN's elastic constants, Slack's was typically off by a factor of 2.6, either way. The ground state's own program gives the stresses. Our own scripts fit the elastic constants to them, and apply the published formulas."}, "values": {"longitudinal_sound_speed_of_a_polycrystal_in_km/s": 2.38, "shear_sound_speed_of_a_polycrystal_in_km/s": 1.17, "Debye_mean_of_the_sound_speeds_in_km/s": 1.31, "highest_sound_speed_in_any_direction_in_km/s": 2.45, "lowest_sound_speed_in_any_direction_in_km/s": 1.11, "acoustic_impedance_of_a_polycrystal_in_MRayl": 18.3, "Debye_temperature_from_the_elastic_constants_in_K": 114, "least_lattice_thermal_conductivity_at_300_K_by_Cahill's_model_in_W/(m_K)": 0.22, "lattice_thermal_conductivity_at_300_K_by_Slack's_formula_in_W/(m_K)": null}, "structure": {"origin_choice": 2, "cell": {"a": 9.835}, "sites": [["Cs", "8a", 0.125, 0.125, 0.125], ["Bi", "16d", 0.5, 0.5, 0.5]], "relaxed_in": "rVV10", "starting_structure": "a calculated one from the Materials Project"}, "notes_on_the_results": {"notes": ["Sound, from the elastic constants by VASP's rVV10: in a polycrystal 2.38 km/s lengthwise and 1.17 in shear, from a bulk modulus of 29.7 GPa, a shear modulus of 10.5 GPa and a density of 7.69 g/cm³. Its acoustic impedance is 18.3 MRayl.", "The three waves' speeds in km/s are 2.45, 1.11 and 1.11 along a. Over all directions they range from 1.11 to 2.45.", "Debye temperature: 114 K, from a mean speed of 1.31 km/s, which is over the single crystal's directions and weights the slowest waves most.", "Cahill's model gives 0.22 W/(m K) at 300 K for the conductivity that its lattice would have as a glass, which is roughly the least that it could have.", "In rVV10 it is a metal, whose electrons carry and scatter heat, so Slack's estimate is left out."]}, "run_times": {"this_calculation": ["The learned potential PET-OMat, finite-difference Hessian to precondition DFT's relaxation, 2 runs (6 atoms): 8 s each on 4 vCPUs (AMD EPYC).", "VASP, rVV10 relaxation in a fixed cell for the elastic constants, 2 runs (6 atoms, 10×10×10 k-mesh): 7.8 min (2 steps) and 12 min (3 steps) on 16 vCPUs (Intel Xeon).", "Together these used 5.4 vCPU-hours."]}}